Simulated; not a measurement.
{"formula": "ZrB2", "space_group": "P6/mmm", "property": "the elastic constants, and the bulk, shear and Young's moduli", "method": {"name": "small strains, starting from the crystal as relaxed in revPBE", "program": "our DFT code", "run_in": "revPBE", "as_run": ["Our DFT code strained the relaxed crystal, in revPBE."], "in_general": "The cell is strained slightly along each independent direction, its atoms are relaxed, and the elastic constants are read from the stresses, in the ground state's own method and magnetic order. The moduli are Hill's means for a dense polycrystal at 0 K. They say how a perfect crystal gives at first, and nothing of when it yields or breaks. Our DFT code, VASP or ABINIT gives the forces and stresses, and our own scripts fit the constants to them. Outside our DFT code they also relax the atoms, and they correct VASP's stress for its cutoff."}, "notes": ["Our DFT code strained the relaxed crystal, in revPBE."], "structure": {"cell": {"a": 3.183, "c": 3.555}, "sites": [["Zr", "1a", 0, 0, 0], ["B", "2d", "1/3", "2/3", 0.5]], "relaxed_in": "revPBE", "starting_structure": "a measured one from the Crystallography Open Database"}, "values": {"bulk_modulus_in_GPa": 232, "shear_modulus_in_GPa": 225, "Young's_modulus_in_GPa": 511}, "notes_on_the_results": {"notes": ["Elastic constants in GPa (atoms relaxed under strains of about 2%, x along a and y in the plane of a and b): C₁₁ = 549, C₁₂ = 55.3, C₁₃ = 117, C₃₃ = 419, C₄₄ = 243.", "A polycrystal, by Hill's mean: bulk modulus 232 GPa, shear modulus 225 GPa, Young's modulus 511 GPa, Poisson's ratio 0.13."]}, "run_times": {"this_calculation": ["Our DFT code, revPBE relaxation in a fixed cell for the elastic constants, 2 runs (3 atoms, 11,109 k-points, 1 step): 3 s each on 4 vCPUs (AMD EPYC).", "Our DFT code, revPBE relaxation in a fixed cell for the elastic constants, 2 runs (3 atoms, 11,109 k-points, 3 steps): 15 s each on 16 vCPUs (Intel Xeon).", "Together these used 8.4 vCPU-minutes."]}}